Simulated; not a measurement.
{"formula": "KEuMnO3", "space_group": "Cmcm", "property": "relaxed structure and formation energy", "method": {"name": "r²SCAN+U (U = 1.7 eV on Mn)", "program": "dft", "known_error": "On oxides and halides with a U in our tests, it missed measured formation enthalpies by 0.03 eV per atom and volumes by 1% on average. Its competing phases and elements may have used any of our builds. Put on one zero, their energies agreed within 0.13 meV per atom in nine of ten, but about one magnetic run in fifty ended in another state."}, "notes": ["The hull is built from a list of measured and predicted phases of these elements, in the same method. Most of those were relaxed by a learned potential and then loosely by DFT, which in a few left the potential's cell as it was.", "The energies of the metals with a U, and of O₂, F₂ and Cl₂, each have a shift that is fitted to measured formation enthalpies.", "A label such as O1 counts that element's sites, in the structure's order.", "The formation energy is relative to bcc K, distorted bcc Eu (antiferromagnetic in r²SCAN), Mn's fitted energy and O₂'s fitted energy.", "Our list of phases has no other structure of this formula, so none was compared.", "r²SCAN puts Eu's filled 4f levels too high, which narrows the gap of a compound of divalent Eu or closes it, and its volume can be 5% too small. It also binds trivalent Eu too weakly, by about 0.6 eV for each Eu atom beyond its usual error, in our test against measurement.", "Its gap is called direct or indirect in the zone of the magnetic cell, which is twice as large as the crystal's primitive cell and folds its bands.", "Beside the open 4f shell of trivalent Ce, Eu or Yb, the gap in r²SCAN+U usually opens at the 4f levels, and was 4 to 8 times too narrow in our tests on five oxides.", "r²SCAN+U can choose the wrong magnetic order, or give one to a crystal that really has none."], "caution": "Some of these results are doubtful; see the notes after them.", "values": {"formation_energy_eV_per_atom": -2.276, "energy_above_hull_meV_per_atom": 137, "band_gap_eV": 0.29, "gap_is_direct": true, "least_direct_gap_eV": 0.29, "density_g_per_cm3": 4.6, "volume_Å3_per_atom": 17.68, "magnetic_order": "antiferromagnetic", "kind_of_order_is_decided_in_this_method": true, "net_moment_μB_per_formula_unit": 0.0, "dimensions_of_bonding": 3, "is_polar": false, "nearest_neighbours_Å": {"Mn–O": 1.94, "Eu–O": 2.34, "K–O": 2.88}, "neighbours": {"K": "8 O (2 at 2.88, 4 at 3.16 and 2 at 3.46 Å) and 3 Mn (1 at 3.27 and 2 at 3.29 Å) [1 more O at 3.77 Å]", "Eu": "6 O (4 at 2.34 and 2 at 2.50 Å) [EuO₆ octahedron, angles 79 to 101°]", "Mn": "4 O (2 at 1.94 and 2 at 2.08 Å) [MnO₄ tetrahedron, angles 102 to 129°]", "O1": "2 Mn at 2.08 Å (121° apart), 2 Eu at 2.50 Å and 2 K at 2.88 Å", "O2": "1 Mn at 1.94 Å, 2 Eu at 2.34 Å and 3 K (2 at 3.16 and 1 at 3.46 Å)"}, "shortest_distances_of_other_pairs_Å": {"Eu–Mn": 3.07, "K–K": 3.61, "Eu–Eu": 3.61, "Mn–Mn": 3.61}, "lowest_mixture_of_other_formulas": [{"formula": "KEuO2", "space_group": "R-3m", "share_of_atoms": 0.667, "formation_energy_eV_per_atom": -2.634, "structure_is_from": "the Materials Project"}, {"formula": "MnO", "space_group": "Fm-3m", "share_of_atoms": 0.333, "formation_energy_eV_per_atom": -1.97, "structure_is_from": "the Materials Project"}], "energy_above_that_mixture_meV_per_atom": 137}, "structure": {"cell": {"a": 3.613, "b": 12.027, "c": 9.764}, "sites": [["K", "4c", 0, 0.2684, 0.25], ["Eu", "4a", 0, 0, 0], ["Mn", "4c", 0, 0.54, 0.25], ["O", "4c", 0, 0.9549, 0.25], ["O", "8f", 0, 0.3908, 0.5703]], "relaxed_in": "r²SCAN+U (U = 1.7 eV on Mn)", "before_relaxation": {"source": "a calculated one from the Open Quantum Materials Database", "space_group": "Cmcm", "cell": {"a": 3.584, "b": 11.604, "c": 9.631}, "sites": [["K", "4c", 0, 0.279, 0.25], ["Eu", "4a", 0, 0, 0], ["Mn", "4c", 0, 0.5573, 0.25], ["O", "4c", 0, 0.9812, 0.25], ["O", "8f", 0, 0.3787, 0.5761]]}}, "notes_on_the_results": {"notes": ["DFT reaches this structure both by itself and after a learned potential has taken the relaxation's first steps. No distortion of lower symmetry was looked for, except any that an order of spins or orbitals brings, so the crystal may be unstable against one.", "Through its 6 O, Eu shares edges with 2 Eu and 4 Mn, and corners with 2 Eu (Eu–O–Eu 155°). Through its 4 O, Mn shares edges with 4 Eu, and corners with 2 Mn (Mn–O–Mn 121°). That count leaves out K.", "Its Eu has a moment of about 6 μB, which marks it as trivalent, or nearly so. The real trivalent ion has no moment in its ground state, since its orbital moment, which is left out here, cancels its spin. r²SCAN+U also puts its one empty majority-spin 4f level at or just above the Fermi level, which closes any real gap or makes it far too narrow.", "In its magnetic order, a distortion strains the crystal by up to 0.3% and shifts atoms by up to 0.03 Å, which is averaged out in the structure that is given. Before that averaging, Eu has 6 O (2 at 2.31, 2 at 2.36 and 2 at 2.50 Å); Mn has 4 O (2 at 1.94, 1 at 2.06 and 1 at 2.09 Å).", "Occupations of the d shells' natural orbitals, out of 1 for each spin, with U = 1.7 eV on Mn: Mn, majority 0.99 × 2, 0.98, 0.96, 0.90 and minority 0.14, 0.11, 0.08, 0.07, 0.06.", "The electrons with a U may settle in several states, and this is the lowest that a search found in this cell."]}, "run_times": {"relaxation_and_ground_state": ["The learned potential PET-OMat, first guess at the structure, which DFT may not use (12 atoms): 10 s on 4 vCPUs (AMD EPYC).", "r²SCAN+U single point, 9 runs (spin-polarised): from 12 s (24 atoms, 12 k-points, light settings) to 50 s (12 atoms, 144 k-points, light settings) on 4 vCPUs, summing to 2.9 min.", "r²SCAN+U single point, 12 runs (spin-polarised): from 6 s to 33 s (both of those: 12 atoms, 144 k-points, light settings) on 16 vCPUs, summing to 4.0 min.", "r²SCAN+U search for the lowest filling of the orbitals, 3 runs (spin-polarised, light settings): from 39 s (24 atoms, 6 k-points) to 94 s (12 atoms, 12 k-points) on 4 vCPUs, summing to 3.0 min.", "r²SCAN+U relaxation, 3 runs (spin-polarised): from 9 s (12 atoms, 80 k-points, 5 steps) to 49 s (24 atoms, 48 k-points, 7 steps) on 16 vCPUs (AMD EPYC), summing to 74 s.", "r²SCAN+U single point with band energies, 2 runs (24 atoms, 90 k-points, spin-polarised): 18 s (bands at 23 k-points) and 38 s (bands at 123 k-points) on 16 vCPUs (AMD EPYC).", "Together these used 2.0 vCPU-hours."]}}